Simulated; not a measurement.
{"formula": "Na2AgInF6", "space_group": "R3", "property": "relaxed structure and formation energy", "method": {"name": "r²SCAN", "program": "dft", "known_error": "On oxides and halides in our tests, it missed measured formation enthalpies by 0.07 eV per atom and volumes by 1% on average. Its competing phases and elements may have used any of our builds. Put on one zero, their energies agreed within 0.13 meV per atom in nine of ten, but about one magnetic run in fifty ended in another state."}, "notes": ["A learned potential took the relaxation's first steps, and DFT finished it. No distortion of lower symmetry was looked for, except any that an order of spins or orbitals brings, so the crystal may be unstable against one.", "The hull is built from a list of measured and predicted phases of these elements, in the same method. Most of those were relaxed by a learned potential and then loosely by DFT, which in a few left the potential's cell as it was.", "In our tests the cohesive energies of 22 transition metals missed by 0.4 eV per atom on average, and a compound carries its elements' errors in proportion.", "A label such as Na1 counts that element's sites, in the structure's order.", "The formation energy is relative to bcc Na, fcc Ag, tetragonal In and F₂ molecules.", "r²SCAN puts Cu's and Ag's filled d levels too high, so such a compound's gap is typically 1 to 2 eV too narrow, and can close."], "values": {"formation_energy_eV_per_atom": -2.556, "energy_above_hull_meV_per_atom": 22, "cohesive_energy_eV_per_atom": 3.83, "band_gap_eV": 2.58, "gap_is_direct": false, "least_direct_gap_eV": 2.59, "density_g_per_cm3": 4.37, "volume_Å3_per_atom": 14.52, "magnetic_order": "none", "dimensions_of_bonding": 3, "is_polar": true, "nearest_neighbours_Å": {"In–F": 2.07, "Na–F": 2.23, "Ag–F": 2.36}, "neighbours": {"Na1": "6 F (3 at 2.23 and 3 at 2.37 Å) [NaF₆ octahedron, angles 76 to 104°]", "Na2": "6 F (3 at 2.27 and 3 at 2.39 Å) [NaF₆ octahedron, angles 71 to 105°]", "Ag": "6 F (3 at 2.36 and 3 at 2.58 Å) [AgF₆ octahedron, angles 78 to 106°]", "In": "6 F (3 at 2.07 and 3 at 2.10 Å) [InF₆ octahedron, angles 82 to 99°]", "F1": "1 In at 2.07 Å, 2 Na at 2.27 and 2.37 Å and 1 Ag at 2.58 Å", "F2": "1 In at 2.10 Å, 2 Na at 2.23 and 2.39 Å and 1 Ag at 2.36 Å"}, "shortest_distances_of_other_pairs_Å": {"Na–In": 3.14, "Na–Ag": 3.21}, "lowest_mixture_of_other_formulas": [{"formula": "Na3InF6", "space_group": "P2_1/c", "share_of_atoms": 0.5, "formation_energy_eV_per_atom": -2.945, "structure_is_from": "the Materials Project"}, {"formula": "NaAg2InF6", "space_group": "P2_1/c", "share_of_atoms": 0.5, "formation_energy_eV_per_atom": -2.211, "structure_is_from": "Alexandria"}], "energy_above_that_mixture_meV_per_atom": 22}, "structure": {"cell": {"a": 5.763, "c": 15.151}, "sites": [["Na", "3a", 0, 0, 0], ["Na", "3a", 0, 0, 0.4884], ["Ag", "3a", 0, 0, 0.2119], ["In", "3a", 0, 0, 0.6955], ["F", "9b", 0.0071, 0.3647, 0.4283], ["F", "9b", 0.0191, 0.7324, 0.6054]], "relaxed_in": "r²SCAN", "before_relaxation": {"source": "a calculated one from the Alexandria database", "space_group": "R3", "cell": {"a": 5.871, "c": 15.534}, "sites": [["Na", "3a", 0, 0, 0], ["Na", "3a", 0, 0, 0.4891], ["Ag", "3a", 0, 0, 0.2118], ["In", "3a", 0, 0, 0.6964], ["F", "9b", 0.0094, 0.367, 0.4294], ["F", "9b", 0.0146, 0.7297, 0.6077]]}}, "notes_on_the_results": {"notes": ["Through its 6 F, Na1 shares a face with 1 Ag, edges with 3 In, and corners with 6 Na (Na–F–Na 123 to 136°) and 3 Ag. Through its 6 F, Na2 shares a face with 1 In, edges with 3 Ag, and corners with 6 Na (Na–F–Na 123 to 136°) and 3 In. Through its 6 F, Ag shares a face with 1 Na, edges with 3 Na, and corners with 3 Na and 6 In. Through its 6 F, In shares a face with 1 Na, edges with 3 Na, and corners with 3 Na and 6 Ag.", "Another structure of this formula, one from the Materials Project in space group Fm-3m, lies 187 meV per atom above the crystal.", "No moments survive from a start with parallel spins.", "The band gap is indirect, from the zone-boundary point k = (0, 0.5, 1) to Γ. The least direct gap lies at Γ. Here k is in the reciprocal axes of the conventional cell."]}, "run_times": {"relaxation_and_ground_state": ["The learned potential PET-MAD, first guess at the structure, which DFT may not use (10 atoms): 13 s on 4 vCPUs (AMD EPYC).", "r²SCAN single point, 2 runs (10 atoms): 5 s (4×4×4 k-mesh, spin-polarised) and 15 s (320 k-points) on 4 vCPUs.", "r²SCAN relaxation (10 atoms, 4×4×4 k-mesh, 5 steps): 7 s on 4 vCPUs (AMD EPYC).", "r²SCAN single point with band energies, 2 runs (10 atoms, 4×4×4 k-mesh): 5 s (bands at 25 k-points) and 13 s (bands at 80 k-points) on 4 vCPUs (AMD EPYC).", "Together these used 3.9 vCPU-minutes."]}}